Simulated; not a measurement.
{"formula": "Hf4Zr5", "space_group": "I4/mmm", "property": "orbital make-up of the electronic states", "method": {"name": "r²SCAN, with Löwdin's projections of the states", "program": "our DFT code", "known_error": "In our tests on 61 crystals, our DFT code and VASP agreed within 0.05 eV on a centre and 1 point on a share nine times in ten, but another choice of orbitals often changes a share by 10 to 60% of itself, and typically moves a centre by 0.1 eV, or by 0.3 for an early metal's d and 0.7 for a metal's p."}, "notes": ["Our DFT code projects the states on free atoms' orbitals, made orthogonal by Löwdin's method, and our own script averages over energy, so counts and shares are approximate.", "A shell's centre is the mean energy of the middle 80% of its filled states, over all its element's atoms, and its marks are the means around their 10% and 90% points. Its count includes its share of the bonds, so a formally empty shell has one too.", "Energies are from the Fermi level, and states are counted down to −17 eV. A shell may have gaps between its marks, so its centre is a mean and needn't be a level. Weight in a distant band can pull a mark far out, and the centre too.", "Densities of states are of both spins, and are converged to about 5%, except beside narrow peaks and in dips. Those at the Fermi level are averaged over about 0.1 eV, so beside a steep edge they take in its tail.", "The rest of the states lies in shells that aren't named, such as most elements' outer s, or in no orbital, as between the atoms. Most metals' empty p shells aren't projected on, so their neighbours' counts and shares take in part of that weight.", "These states are calculated without spin–orbit coupling, which would split Hf 5d."], "structure": {"cell": {"a": 9.587, "c": 4.5}, "sites": [["Hf", "8h", 0.3331, 0.3331, 0], ["Zr", "2a", 0, 0, 0], ["Zr", "8i", 0.3297, 0, 0]], "relaxed_in": "r²SCAN", "starting_structure": "a calculated one from the Alexandria database"}, "values": {"filled_shells": {"Hf 5d": {"electrons_per_atom": 3.0, "centre_eV": -1.46, "lower_mark_eV": -2.9, "upper_mark_eV": -0.3}, "Zr 4d": {"electrons_per_atom": 3.1, "centre_eV": -1.41, "lower_mark_eV": -3.0, "upper_mark_eV": -0.2}}, "states_at_the_fermi_level_per_eV_per_atom": 1.37, "mean_states_per_eV_per_atom_in_ranges_from_the_fermi_level": {"−1.5 to 0 eV": 1.21, "−0.3 to 0 eV": 1.44, "0 to 0.3 eV": 1.36, "0 to 1.5 eV": 1.2}, "shares_at_the_fermi_level_percent": {"Zr 4d": 49, "Hf 5d": 35, "the rest": 16}, "states_at_the_fermi_level_per_eV_per_atom_of_its_element": {"Hf 5d": 1.08, "Zr 4d": 1.21}}, "ground_state": {"method": "r²SCAN", "program": "our DFT code", "energy_above_hull_meV_per_atom": 103, "magnetic_order": "none"}, "notes_on_the_results": {"notes": ["Within 1.5 eV of the Fermi level the density of states, per eV and atom and averaged over about 0.1 eV, is highest (1.47) at −0.10 eV. Within 1.5 eV of the Fermi level it is lowest (0.96) at +1.30 eV."]}, "run_times": {"this_property": ["Our DFT code, r²SCAN single point with density of states (9 atoms, 9×9×9 k-mesh, 16×16×16 k-mesh for the density of states): 60 s on 16 vCPUs (Intel Xeon)."]}}